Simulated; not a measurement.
{"material": "amorphous Nb₀.₆Si₀.₄O₂.₃ on monolayer MoTe₂", "family": "amorphous insulators on monolayer channels", "design": {"channel": "MoTe2", "host": "Nb", "guest": "Si", "share": 0.4, "nitrogen": 0}, "what": "one periodic stack of amorphous Nb₀.₆Si₀.₄O₂.₃ and monolayer MoTe₂, with two interfaces", "formula": "Mo12Nb26H8O103Si17Te24", "method": "A stack is periodic, with one perfect trigonal prismatic sheet of 12 formula units between the two faces of a film of the insulator. The film was melted and quenched alone by the learned potential PET-MAD, with every mass set to 25 u, and four hydrogens on each face, which extra anions balance (two H₂O in an oxide). Restraints kept it within 21 Å, the anions apart, and each hydrogen on an anion near its face. That potential, with D3's dispersion, laid the sheet on the film and set the stack's height. Then r²SCAN+rVV10 relaxed its atoms for up to about eight steps at Γ, and r²SCAN at one other k-point lined up the sheet and the film's middle by the potentials at their atoms. The insulator's edges are medians over 6 cells of the glass alone, which PET-MAD quenched and r²SCAN relaxed. They are from PBE0 with 1/ε∞ of exact exchange, in one snapshot of PET-MAD's zero-point and 300 K vibrations. The sheet is cut from the 2H crystal, as r²SCAN+rVV10 relaxes that. Its edges are the free sheet's in HSE06, each moved as spin–orbit coupling moves r²SCAN's. The code is our DFT code, but for the crystal, the spin–orbit shifts and the glass's ε∞, which are VASP's. VASP is version 6.6.1, in our patched build r9 for the channel, and our patched build r10 for the permittivity. Stacks and cells of the glass are tested by their structures, with limits of our own, and those that fail are left out of the means. A stack fails if its film flew apart in the melt, if its film is polarised, if it holds a molecule of N₂, or if it partly crystallised. A cell of the glass fails for either of the last two reasons, and also counts as partly crystallised if neighbouring cations' bond-order vectors q₆ overlap by over 0.5 on average. One with a bond between two anions is also run in r²SCAN on 2×2×2 k-points, and fails unless it has a gap of at least 0.5 eV there. Any that fail several tests are counted under only one. The method's own check against measurements was made without these tests. A film counts as polarised if its ions' formal charges, such as −2 for O, add up to a dipole of over 15 e Å, or if its potential varies by over 1 eV with depth. That potential is r²SCAN's at the atoms, less the bulk glass's, averaged over each of six layers 3 Å deep, and without the part that the two surfaces share in the median of this design's films. In 1 of the 6 cells of the glass that count, the relaxation stopped with a force of over 0.1 eV/Å left. The largest is 0.11 eV/Å. In 5 of the 6 cells of the glass that count, the conduction edge passes over a different number of empty levels in the snapshot than at rest, so its shift with the vibrations is partly a change of level. PET-MAD gives forces in two ways, as the gradient of its energy and by a quicker direct prediction, which needn't agree with it. The glass alone was quenched with the gradient. The stacks, and the glasses in the method's own check against measurements, were quenched with the direct forces.", "check_against_measurements": {"summary": "This method failed its check, against 20 barriers for holes by photoemission on MoS₂ and WS₂ of one or more layers. A change of insulator was 1.31 eV off (root mean square), where 0.5 was allowed and predicting no change gives 1.28. The values were 1.0 eV off, and the worst, one each of TiO₂ and ZnO, 2.5 eV. Three changes of channel on silica were 0.95 eV off, against 0.57. Six conduction edges by internal photoemission were from 0.4 eV too low to 1.4 eV too high. These figures are from before hydrogen was tethered to the anions in the melt. The channel's gap, which the barrier for electrons subtracts, is unchecked, as are the density, the permittivity and the bonds.", "properties": {}}, "caveats": ["A stack has a gap if r²SCAN gives it over 0.3 eV at its one k-point. The others are averaged in, and the mean is unsound if they are the majority.", "By our own rule, a cell is partly crystallised if its cations' strongest Bragg peak is over half a perfect crystal's. Glassy ones have 0.15 to 0.4 of it, and some lie between.", "The hybrid's gaps of these glasses can miss those of real films by about 2 eV either way. Silica's is 9.9 eV against a measured 8.9 (Afanas'ev and Stesmans, 2000).", "The quick quench leaves defects in some films, such as molecules of water, or silicon with under four anions."], "caution": "Some of these results are doubtful; see the notes after them.", "this_stack": {"electron_barrier_ev": null, "hole_barrier_ev": null, "r2scan_gap_at_one_k_point_ev": 0.211}, "mean_of_all_stacks": {"electron_barrier_ev": null, "hole_barrier_ev": null, "percent_with_a_gap": 46.667}, "stacks_in_the_mean": "15 of 16", "partly_crystallised": false, "strongest_bragg_peak_of_the_cations": 0.202, "closest_pair_across_without_hydrogen": {"atoms": "Te–O", "angstrom": 3.05}, "hydrogens_on_no_anion": 0, "oxygens_with_two_or_more_hydrogens": 2, "silicons_with_under_four_anions": 0, "quench_ps": 13.8, "structure_from_learned_potential": {"lattice_angstrom": [[12.271, 0.0, 0.0], [-6.135, 10.627, 0.0], [0.0, 0.0, 27.513]], "sites_fractional": [["Mo", 0.1241, 0.6246, 0.0605], ["Te", 0.7915, 0.2933, 0.9951], ["Te", 0.7912, 0.2898, 0.1254], ["Mo", 0.2905, 0.9571, 0.0589], ["Te", 0.9537, 0.6202, 0.9964], ["Te", 0.9583, 0.6255, 0.1263], ["Mo", 0.126, 0.1252, 0.0598], ["Te", 0.7908, 0.7901, 0.9947], ["Te", 0.792, 0.7918, 0.1255], ["Mo", 0.2916, 0.4572, 0.0603], ["Te", 0.9592, 0.1255, 0.9946], ["Te", 0.9591, 0.1251, 0.1251], ["Mo", 0.4571, 0.79, 0.0601], ["Te", 0.1252, 0.4587, 0.995], ["Te", 0.1247, 0.4578, 0.1256], ["Mo", 0.4577, 0.2913, 0.0602], ["Te", 0.1236, 0.9575, 0.9943], ["Te", 0.1251, 0.9577, 0.1247], ["Mo", 0.6244, 0.6243, 0.0606], ["Te", 0.2926, 0.2917, 0.9944], ["Te", 0.2916, 0.2904, 0.1259], ["Mo", 0.7925, 0.9584, 0.0597], ["Te", 0.4581, 0.6235, 0.9948], ["Te", 0.4573, 0.6239, 0.1256], ["Mo", 0.6242, 0.1252, 0.0593], ["Te", 0.2914, 0.7894, 0.9947], ["Te", 0.2911, 0.7923, 0.1252], ["Mo", 0.7896, 0.4569, 0.0619], ["Te", 0.4579, 0.1256, 0.994], ["Te", 0.4557, 0.1222, 0.1241], ["Mo", 0.9576, 0.7908, 0.0601], ["Te", 0.6259, 0.4582, 0.9957], ["Te", 0.6223, 0.4574, 0.1264], ["Mo", 0.9584, 0.2917, 0.06], ["Te", 0.6243, 0.9573, 0.9947], ["Te", 0.6243, 0.9579, 0.1243], ["O", 0.1778, 0.1232, 0.3014], ["O", 0.959, 0.9431, 0.7266], ["O", 0.8808, 0.4521, 0.345], ["O", 0.3725, 0.0223, 0.7864], ["O", 0.5373, 0.1512, 0.4038], ["O", 0.8329, 0.8558, 0.5474], ["O", 0.1739, 0.9533, 0.7039], ["Nb", 0.4509, 0.0138, 0.3524], ["O", 0.8994, 0.2492, 0.6468], ["O", 0.7547, 0.0109, 0.507], ["Nb", 0.8596, 0.7377, 0.5932], ["Si", 0.015, 0.7269, 0.4127], ["Si", 0.9632, 0.4657, 0.2949], ["Nb", 0.2382, 0.3132, 0.6755], ["Nb", 0.5381, 0.5577, 0.6457], ["Si", 0.4353, 0.4381, 0.5266], ["O", 0.2937, 0.6773, 0.6574], ["Nb", 0.1222, 0.7808, 0.8509], ["Nb", 0.4609, 0.8163, 0.6503], ["O", 0.5103, 0.4143, 0.8872], ["Nb", 0.1328, 0.583, 0.6288], ["O", 0.3717, 0.9306, 0.6737], ["O", 0.6357, 0.1052, 0.7562], ["O", 0.2171, 0.9601, 0.6047], ["O", 0.3231, 0.6842, 0.4617], ["O", 0.288, 0.053, 0.2228], ["O", 0.1597, 0.28, 0.6056], ["O", 0.3609, 0.124, 0.3367], ["O", 0.6658, 0.1713, 0.6558], ["O", 0.6155, 0.0867, 0.5537], ["O", 0.1376, 0.6043, 0.7534], ["O", 0.5779, 0.6817, 0.7971], ["O", 0.0909, 0.4492, 0.585], ["O", 0.0801, 0.4425, 0.3044], ["O", 0.6091, 0.578, 0.3552], ["O", 0.9101, 0.6181, 0.7305], ["Si", 0.8699, 0.5382, 0.6806], ["Nb", 0.6769, 0.2639, 0.2661], ["O", 0.65, 0.4229, 0.4059], ["O", 0.0465, 0.22, 0.5269], ["Si", 0.2896, 0.0736, 0.8141], ["O", 0.1116, 0.3818, 0.7891], ["O", 0.3192, 0.3746, 0.3423], ["O", 0.311, 0.297, 0.5317], ["O", 0.7672, 0.6537, 0.7889], ["O", 0.1327, 0.4135, 0.6876], ["Si", 0.5858, 0.831, 0.3341], ["O", 0.3233, 0.3981, 0.8348], ["Nb", 0.752, 0.1435, 0.7012], ["O", 0.5004, 0.5014, 0.5769], ["Si", 0.6203, 0.5913, 0.7708], ["O", 0.7919, 0.6093, 0.5325], ["O", 0.8746, 0.2917, 0.7389], ["O", 0.329, 0.9181, 0.4044], ["O", 0.0693, 0.7225, 0.3593], ["O", 0.3807, 0.2164, 0.8313], ["O", 0.9881, 0.51, 0.6747], ["Nb", 0.2339, 0.0054, 0.2809], ["O", 0.1155, 0.7305, 0.4513], ["Nb", 0.5786, 0.9281, 0.5237], ["O", 0.7974, 0.0168, 0.6904], ["Si", 0.0063, 0.7155, 0.3067], ["Nb", 0.5793, 0.2797, 0.657], ["O", 0.5853, 0.132, 0.3101], ["Si", 0.9062, 0.6776, 0.7814], ["O", 0.4868, 0.9341, 0.4741], ["O", 0.0733, 0.848, 0.2786], ["O", 0.7455, 0.4339, 0.8783], ["Nb", 0.9704, 0.2728, 0.5878], ["Nb", 0.4663, 0.9952, 0.737], ["Nb", 0.6785, 0.2561, 0.5402], ["O", 0.7412, 0.4094, 0.6868], ["O", 0.8596, 0.3646, 0.258], ["O", 0.5258, 0.9095, 0.3562], ["O", 0.5283, 0.3964, 0.6581], ["O", 0.0297, 0.8249, 0.7832], ["O", 0.1836, 0.0019, 0.4721], ["O", 0.2862, 0.1955, 0.6681], ["O", 0.8563, 0.661, 0.3195], ["O", 0.8751, 0.6039, 0.4219], ["O", 0.4719, 0.1536, 0.7066], ["Nb", 0.5283, 0.2654, 0.4438], ["O", 0.5713, 0.9428, 0.6939], ["Si", 0.0851, 0.9511, 0.7468], ["O", 0.3261, 0.5869, 0.7878], ["O", 0.0044, 0.8535, 0.4127], ["Si", 0.2631, 0.4317, 0.7891], ["O", 0.3597, 0.4736, 0.6528], ["Nb", 0.0421, 0.4263, 0.7354], ["O", 0.6711, 0.3424, 0.5914], ["O", 0.7155, 0.1141, 0.2368], ["O", 0.545, 0.7606, 0.5023], ["O", 0.9142, 0.0772, 0.5977], ["O", 0.707, 0.6693, 0.4435], ["Nb", 0.3132, 0.0479, 0.6572], ["O", 0.4842, 0.494, 0.259], ["Nb", 0.295, 0.8233, 0.4606], ["O", 0.673, 0.8107, 0.3738], ["O", 0.3339, 0.9279, 0.303], ["O", 0.0991, 0.7519, 0.9121], ["O", 0.2867, 0.3673, 0.7419], ["O", 0.5427, 0.4364, 0.4897], ["O", 0.8821, 0.6239, 0.6343], ["O", 0.489, 0.8571, 0.5848], ["Nb", 0.9021, 0.0166, 0.5284], ["O", 0.3768, 0.5168, 0.5004], ["O", 0.8488, 0.2788, 0.548], ["O", 0.5391, 0.4454, 0.7916], ["O", 0.9463, 0.8838, 0.6317], ["O", 0.6079, 0.5896, 0.7121], ["O", 0.7229, 0.3756, 0.4837], ["Si", 0.2734, 0.6858, 0.7805], ["O", 0.53, 0.7161, 0.6544], ["O", 0.4756, 0.6918, 0.3155], ["Nb", 0.1625, 0.937, 0.5391], ["O", 0.2812, 0.8832, 0.5212], ["O", 0.4809, 0.6285, 0.4188], ["O", 0.9556, 0.636, 0.8292], ["O", 0.7013, 0.6783, 0.6159], ["O", 0.6611, 0.3946, 0.3033], ["Nb", 0.4573, 0.5265, 0.3164], ["Si", 0.072, 0.9912, 0.4379], ["O", 0.0108, 0.8027, 0.5426], ["Nb", 0.7581, 0.5014, 0.3525], ["Nb", 0.2702, 0.2036, 0.3593], ["O", 0.1242, 0.6923, 0.5935], ["O", 0.0177, 0.6086, 0.2754], ["Si", 0.4398, 0.3687, 0.8353], ["Nb", 0.7326, 0.5405, 0.4753], ["O", 0.5969, 0.2551, 0.2136], ["Si", 0.1696, 0.2227, 0.5534], ["O", 0.4471, 0.1603, 0.6149], ["Nb", 0.938, 0.0167, 0.6672], ["Si", 0.4321, 0.6481, 0.4721], ["O", 0.215, 0.9636, 0.8551], ["O", 0.9675, 0.006, 0.4673], ["O", 0.1763, 0.0693, 0.7815], ["O", 0.3813, 0.814, 0.7562], ["O", 0.5117, 0.1924, 0.5039], ["O", 0.0632, 0.1696, 0.687], ["O", 0.6785, 0.9115, 0.2887], ["O", 0.2369, 0.7278, 0.8322], ["Si", 0.6238, 0.6765, 0.401], ["O", 0.1285, 0.1046, 0.3979], ["O", 0.3814, 0.2513, 0.4174], ["O", 0.1173, 0.0711, 0.5532], ["H", 0.6997, 0.0436, 0.2584], ["H", 0.675, 0.0749, 0.2064], ["H", 0.7461, 0.8947, 0.2829], ["H", 0.0615, 0.3568, 0.307], ["H", 0.4913, 0.661, 0.7929], ["H", 0.5968, 0.4302, 0.8864], ["H", 0.8183, 0.5075, 0.8645], ["H", 0.7307, 0.3662, 0.8567]]}, "structure_after_r2scan": {"lattice_angstrom": [[12.271, 0.0, 0.0], [-6.135, 10.627, 0.0], [0.0, 0.0, 27.513]], "sites_fractional": [["Mo", 0.1047, 0.5899, 0.0627], ["Te", 0.7725, 0.2582, 0.9971], ["Te", 0.7724, 0.2564, 0.1264], ["Mo", 0.2721, 0.922, 0.0621], ["Te", 0.9369, 0.5877, 0.9972], ["Te", 0.9391, 0.5907, 0.1287], ["Mo", 0.1059, 0.0916, 0.0634], ["Te", 0.7718, 0.7558, 0.9968], ["Te", 0.773, 0.7569, 0.1281], ["Mo", 0.2735, 0.4233, 0.0632], ["Te", 0.9403, 0.09, 0.997], ["Te", 0.9389, 0.0905, 0.1284], ["Mo", 0.4386, 0.7549, 0.0634], ["Te", 0.1069, 0.4237, 0.9975], ["Te", 0.1052, 0.4229, 0.1279], ["Mo", 0.4379, 0.2548, 0.0636], ["Te", 0.1051, 0.925, 0.9979], ["Te", 0.1046, 0.9216, 0.1275], ["Mo", 0.6049, 0.5915, 0.063], ["Te", 0.2731, 0.2567, 0.9977], ["Te", 0.2726, 0.2567, 0.1292], ["Mo", 0.7744, 0.9236, 0.0625], ["Te", 0.4385, 0.5896, 0.9972], ["Te", 0.4387, 0.5895, 0.1291], ["Mo", 0.6048, 0.0895, 0.0617], ["Te", 0.2738, 0.7551, 0.9977], ["Te", 0.2714, 0.7562, 0.1283], ["Mo", 0.7726, 0.4246, 0.0633], ["Te", 0.438, 0.0898, 0.9967], ["Te", 0.4382, 0.0862, 0.1273], ["Mo", 0.9378, 0.755, 0.0623], ["Te", 0.6047, 0.4228, 0.999], ["Te", 0.6049, 0.4249, 0.1283], ["Mo", 0.9394, 0.2558, 0.0622], ["Te", 0.6054, 0.9214, 0.9975], ["Te", 0.6073, 0.9241, 0.1274], ["O", 0.1784, 0.1282, 0.3022], ["O", 0.9654, 0.9575, 0.7263], ["O", 0.8809, 0.4553, 0.3411], ["O", 0.3736, 0.0302, 0.7849], ["O", 0.5359, 0.1526, 0.4045], ["O", 0.8382, 0.8661, 0.5482], ["O", 0.1783, 0.966, 0.7029], ["Nb", 0.4553, 0.018, 0.3506], ["O", 0.9028, 0.2556, 0.645], ["O", 0.7597, 0.0213, 0.5066], ["Nb", 0.8658, 0.7467, 0.5924], ["Si", 0.0186, 0.7297, 0.4123], ["Si", 0.959, 0.4679, 0.2894], ["Nb", 0.2449, 0.3253, 0.674], ["Nb", 0.5434, 0.569, 0.6449], ["Si", 0.4413, 0.4476, 0.5255], ["O", 0.298, 0.6887, 0.657], ["Nb", 0.1296, 0.7905, 0.8527], ["Nb", 0.4654, 0.8265, 0.6493], ["O", 0.5129, 0.4275, 0.8867], ["Nb", 0.1376, 0.592, 0.6284], ["O", 0.3747, 0.9397, 0.6747], ["O", 0.6384, 0.1116, 0.7555], ["O", 0.2262, 0.9695, 0.604], ["O", 0.33, 0.6936, 0.4602], ["O", 0.2839, 0.0601, 0.2231], ["O", 0.1664, 0.2902, 0.6039], ["O", 0.3627, 0.1282, 0.3374], ["O", 0.6718, 0.1839, 0.6559], ["O", 0.6206, 0.0959, 0.5536], ["O", 0.1444, 0.6127, 0.7513], ["O", 0.5862, 0.6953, 0.7948], ["O", 0.0973, 0.4584, 0.5849], ["O", 0.0654, 0.4288, 0.2974], ["O", 0.6163, 0.5835, 0.3546], ["O", 0.9184, 0.6236, 0.7322], ["Si", 0.8767, 0.5492, 0.6813], ["Nb", 0.6729, 0.264, 0.2634], ["O", 0.654, 0.4264, 0.4065], ["O", 0.0518, 0.226, 0.5254], ["Si", 0.2937, 0.0832, 0.8151], ["O", 0.1178, 0.39, 0.787], ["O", 0.3287, 0.3793, 0.3411], ["O", 0.3167, 0.3062, 0.5299], ["O", 0.7738, 0.6652, 0.7867], ["O", 0.137, 0.4215, 0.6866], ["Si", 0.5884, 0.8344, 0.3321], ["O", 0.3266, 0.4043, 0.8332], ["Nb", 0.7553, 0.15, 0.7004], ["O", 0.5044, 0.5094, 0.5764], ["Si", 0.6264, 0.6017, 0.7699], ["O", 0.7975, 0.6193, 0.5316], ["O", 0.8787, 0.2974, 0.7374], ["O", 0.33, 0.9222, 0.4036], ["O", 0.0721, 0.7237, 0.3591], ["O", 0.3884, 0.2268, 0.8301], ["O", 0.9917, 0.5173, 0.6736], ["Nb", 0.2341, 0.0106, 0.2808], ["O", 0.1186, 0.7346, 0.4516], ["Nb", 0.5827, 0.9372, 0.523], ["O", 0.8016, 0.0242, 0.6881], ["Si", 0.0092, 0.7184, 0.3064], ["Nb", 0.5842, 0.2918, 0.6572], ["O", 0.5915, 0.1383, 0.3122], ["Si", 0.9134, 0.6885, 0.782], ["O", 0.4913, 0.9438, 0.4737], ["O", 0.075, 0.8527, 0.2798], ["O", 0.7547, 0.4719, 0.8885], ["Nb", 0.9768, 0.2824, 0.5867], ["Nb", 0.4689, 0.0031, 0.7374], ["Nb", 0.6837, 0.2659, 0.5406], ["O", 0.7454, 0.4219, 0.6865], ["O", 0.8512, 0.38, 0.2511], ["O", 0.5263, 0.9104, 0.3553], ["O", 0.5277, 0.4041, 0.658], ["O", 0.0352, 0.8351, 0.7813], ["O", 0.1871, 0.005, 0.4716], ["O", 0.2912, 0.2056, 0.6663], ["O", 0.8586, 0.6626, 0.3191], ["O", 0.8793, 0.6071, 0.4223], ["O", 0.4763, 0.1638, 0.706], ["Nb", 0.5308, 0.2706, 0.4431], ["O", 0.5775, 0.956, 0.6911], ["Si", 0.0904, 0.9625, 0.7468], ["O", 0.3323, 0.596, 0.7865], ["O", 0.0086, 0.857, 0.4119], ["Si", 0.2697, 0.4413, 0.7879], ["O", 0.3638, 0.4867, 0.6511], ["Nb", 0.0461, 0.4342, 0.7346], ["O", 0.6778, 0.3535, 0.592], ["O", 0.7214, 0.1235, 0.2393], ["O", 0.5515, 0.7709, 0.5016], ["O", 0.9229, 0.0873, 0.5965], ["O", 0.7128, 0.6763, 0.4422], ["Nb", 0.3193, 0.0595, 0.6571], ["O", 0.4968, 0.4965, 0.2579], ["Nb", 0.2981, 0.83, 0.4596], ["O", 0.6784, 0.8172, 0.3718], ["O", 0.3385, 0.9346, 0.3017], ["O", 0.1083, 0.7558, 0.9129], ["O", 0.2936, 0.3783, 0.74], ["O", 0.5485, 0.4454, 0.4892], ["O", 0.8894, 0.6375, 0.6357], ["O", 0.4911, 0.8652, 0.5837], ["Nb", 0.9067, 0.0258, 0.5272], ["O", 0.3834, 0.5274, 0.4999], ["O", 0.8545, 0.2862, 0.5468], ["O", 0.543, 0.4567, 0.7904], ["O", 0.951, 0.8926, 0.6315], ["O", 0.6125, 0.5994, 0.7109], ["O", 0.7305, 0.3846, 0.4845], ["Si", 0.2784, 0.6943, 0.78], ["O", 0.5353, 0.7267, 0.6529], ["O", 0.4825, 0.6943, 0.3135], ["Nb", 0.1688, 0.9439, 0.5389], ["O", 0.286, 0.8893, 0.521], ["O", 0.4881, 0.6371, 0.4181], ["O", 0.9608, 0.6494, 0.8306], ["O", 0.7058, 0.6858, 0.6143], ["O", 0.6569, 0.3947, 0.3034], ["Nb", 0.4655, 0.53, 0.3141], ["Si", 0.0758, 0.9945, 0.4371], ["O", 0.0157, 0.8103, 0.5429], ["Nb", 0.7575, 0.5023, 0.3506], ["Nb", 0.2729, 0.2081, 0.3588], ["O", 0.1262, 0.6999, 0.5931], ["O", 0.0239, 0.6152, 0.2744], ["Si", 0.4461, 0.379, 0.835], ["Nb", 0.738, 0.5475, 0.4744], ["O", 0.5753, 0.2449, 0.2162], ["Si", 0.1759, 0.2311, 0.5522], ["O", 0.4537, 0.1715, 0.6145], ["Nb", 0.9452, 0.0275, 0.6663], ["Si", 0.4394, 0.658, 0.4709], ["O", 0.2218, 0.9741, 0.856], ["O", 0.9705, 0.0076, 0.4672], ["O", 0.1813, 0.0796, 0.7818], ["O", 0.3881, 0.8217, 0.7547], ["O", 0.5181, 0.2031, 0.5049], ["O", 0.0699, 0.1814, 0.6856], ["O", 0.6742, 0.9173, 0.286], ["O", 0.2426, 0.7362, 0.831], ["Si", 0.6301, 0.6835, 0.3991], ["O", 0.1316, 0.1091, 0.3982], ["O", 0.3836, 0.2556, 0.4184], ["O", 0.1265, 0.0803, 0.5529], ["H", 0.6996, 0.0494, 0.2598], ["H", 0.7126, 0.0976, 0.2053], ["H", 0.7119, 0.8811, 0.2656], ["H", 0.0525, 0.3533, 0.2817], ["H", 0.4995, 0.6748, 0.7922], ["H", 0.6, 0.4456, 0.8893], ["H", 0.8304, 0.536, 0.8723], ["H", 0.7655, 0.3996, 0.8906]]}, "definitions": "The barrier for holes is the channel's valence edge less the insulator's, and that for electrons is the insulator's conduction edge less the channel's. By our own rule, the glass's valence edge passes over one filled level for every 20 anions, which in oxides usually puts it 0.2 to 0.7 eV under the highest, and with nitrogen can put it further. Its conduction edge passes over up to as many empty levels that are spread over fewer than ten atoms.", "notes_on_the_results": {"caveats": ["The barriers rest on the dipoles of the film's faces, which the potential and the assumed amount of hydrogen set, and the standard errors leave that out. The potential feels no long-range field, and nothing keeps a film unpolarised. So a stack's barriers are for the film's middle, between faces whose own can differ by up to 1 eV in the stacks that count. An insulator that is grown on a sheet may meet it quite differently, and its screening of the sheet's gap isn't included."], "why_null": "Most of this design's stacks have no gap, so charge can cross their interfaces and pin the line-up. The mean barriers are left null, as are those of each stack with no gap."}, "run_times": ["r²SCAN and HSE06 on the channel in our DFT code, 2 runs (3 to 12 atoms): 17 to 235 s each on 16 vCPUs (AMD EPYC, Intel Xeon).", "melt and quench of the film with PET-MAD, 16 runs (154 atoms): 963 to 2,609 s each on 4 vCPUs (AMD EPYC, Intel Xeon).", "relaxation of the sheet on the film with PET-MAD and D3, 16 runs (190 atoms): 459 to 737 s each on 4 vCPUs (AMD EPYC).", "r²SCAN+rVV10 relaxation of the stack in our DFT code, 16 runs (190 atoms): 121 to 253 s each on 16 vCPUs (AMD EPYC, Intel Xeon).", "melt, quench and vibrations of the glass with PET-MAD, on its energy's gradient, 6 runs (99 atoms): 3,130 to 3,443 s each on 4 vCPUs (AMD EPYC).", "r²SCAN relaxation of the glass in our DFT code, 6 runs (99 atoms): 164 to 548 s each on 16 vCPUs (AMD EPYC, Intel Xeon).", "levels of the glass in our DFT code, once with HSE06 and twice with dielectric-dependent PBE0, 6 runs (99 atoms): 202 to 544 s each on 16 vCPUs (AMD EPYC, Intel Xeon)."]}